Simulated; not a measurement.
{"formula": "RhPt3", "space_group": "I4/mmm", "property": "orbital make-up of the electronic states", "method": {"name": "r²SCAN, with Löwdin's projections of the states", "program": "our DFT code", "known_error": "In our tests on 61 crystals, our DFT code and VASP agreed within 0.05 eV on a centre and 1 point on a share nine times in ten, but another choice of orbitals often changes a share by 10 to 60% of itself, and typically moves a centre by 0.1 eV, or by 0.3 for an early metal's d and 0.7 for a metal's p."}, "notes": ["Our DFT code projects the states on free atoms' orbitals, made orthogonal by Löwdin's method, and our own script averages over energy, so counts and shares are approximate.", "A shell's centre is the mean energy of the middle 80% of its filled states, over all its element's atoms, and its marks are the means around their 10% and 90% points. Its count includes its share of the bonds, so a formally empty shell has one too.", "Energies are from the Fermi level, and states are counted down to −12 eV. A shell may have gaps between its marks, so its centre is a mean and needn't be a level. Weight in a distant band can pull a mark far out, and the centre too.", "Densities of states are of both spins, and are converged to about 5%, except beside narrow peaks and in dips. Those at the Fermi level are averaged over about 0.1 eV, so beside a steep edge they take in its tail.", "The rest of the states lies in shells that aren't named, such as most elements' outer s, or in no orbital, as between the atoms. Most metals' empty p shells aren't projected on, so their neighbours' counts and shares take in part of that weight.", "These states are calculated without spin–orbit coupling, which would split Pt 5d.", "The remaining notes are on the crystal's structure and ground state.", "The magnetic orders were compared without spin–orbit coupling, which is strong on Rh, and can change which is lowest.", "r²SCAN can give a metal moments that are too large, or that the real one lacks, and can choose the wrong order."], "structure": {"cell": {"a": 3.906, "c": 7.855}, "sites": [["Rh", "2a", 0, 0, 0], ["Pt", "2b", 0, 0, 0.5], ["Pt", "4d", 0, 0.5, 0.25]], "relaxed_in": "r²SCAN", "starting_structure": "a calculated one from the Materials Project"}, "values": {"filled_shells": {"Rh 4d": {"electrons_per_atom": 8.2, "centre_eV": -2.73, "lower_mark_eV": -5.8, "upper_mark_eV": -0.5}, "Pt 5d": {"electrons_per_atom": 8.9, "centre_eV": -3.55, "lower_mark_eV": -6.1, "upper_mark_eV": -0.7}}, "states_at_the_fermi_level_per_eV_per_atom": 1.27, "mean_states_per_eV_per_atom_in_ranges_from_the_fermi_level": {"−1.5 to 0 eV": 1.29, "−0.3 to 0 eV": 1.52, "0 to 0.3 eV": 1.14, "0 to 1.5 eV": 0.69}, "shares_at_the_fermi_level_percent": {"Pt 5d": 66, "Rh 4d": 29, "the rest": 4}, "states_at_the_fermi_level_per_eV_per_atom_of_its_element": {"Rh 4d": 1.5, "Pt 5d": 1.12}}, "ground_state": {"method": "r²SCAN", "program": "our DFT code", "energy_above_hull_meV_per_atom": 0, "magnetic_order": "ferromagnetic"}, "notes_on_the_results": {"notes": ["Within 1.5 eV of the Fermi level the density of states, per eV and atom and averaged over about 0.1 eV, is highest (1.62) at −0.25 eV. Within 1.5 eV of the Fermi level it is lowest (0.26) at +1.35 eV."]}, "run_times": {"this_property": ["Our DFT code, r²SCAN single point with density of states (4 atoms, 10×10×10 k-mesh, 19×19×19 k-mesh for the density of states, spin-polarised): 15 s on 16 vCPUs (AMD EPYC)."]}}